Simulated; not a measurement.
{"material": "YNi on c-BN(001)", "family": "contacts to nitride semiconductors", "design": {"semiconductor": "c-BN", "face": "(001)", "contact": "YNi"}, "name": "YNi on c-BN(001)", "semiconductor": "c-BN", "semiconductor_face": "(001)", "contact": "YNi", "contact_structure": "relaxed from COD 2106095", "contact_space_group": "Pnma", "spin": "none, so any magnetic order is left out", "terminating_element": null, "segregated_element": null, "method": "Periodic cells of alternating semiconductor and contact, each with two interfaces and its own orientation of the contact, which takes the strain. The learned potential PET-MAD chose each cell's endings and arrangement. Our DFT code then relaxed all but the semiconductor's middle in r²SCAN (PAW, 480 eV). A barrier joins r²SCAN's Fermi level to the bulk's HSE06 band edges through the electrostatic potential in that middle, with spin–orbit coupling in the valence edge. It and the interface energy are means of the cell's two interfaces. The interface energy is against the bulk semiconductor and the strained contact, whose strain energy is the learned potential's, at the chemical potentials given, which are in the middle of any range that is left free, and against the pure element for any added atoms. That with no reservoir has each cell at the potentials that favour it least, of those that the two crystals allow. A relaxation has settled once its forces are under 0.12 eV/Å and the next step promises under 0.03 eV, or once they are under 0.35 eV/Å and two steps have gained under 0.03 eV.", "check_against_measurements": {"summary": "This method failed its comparison with measurements on such contacts. Against published electron barriers of 13 contacts on GaN and AlN, it was 1.16 eV off (root mean square), though studies of n-type and p-type layers differ by more than that among themselves. Within one study, the difference between two contacts was 1.00 eV off, which is worse than the 0.42 eV of predicting none. AlGaN₂, BN, most compounds and interface energies are unchecked. That comparison came before the search was made to favour stoichiometric faces, and a rerun of most of its cases was still worse than predicting none. The calculated gaps of GaN and AlN are 3.15 and 5.61 eV, against a measured 3.43 (Liu et al., MRS Proceedings) and 6.02 (Physical Review B 82, 075208, 2010). So these values are this method's, and aren't known to be a real contact's.", "properties": {}}, "notes": ["every interface is clean and at 0 K; the search lets the outer 3 to 4 Å of each crystal mix, which for a reactive metal can take up most or all of the contact, as that may be only 11 Å thick", "the search is short and can miss the lowest arrangement, and the barriers have no image lowering or band bending", "the k-mesh is shifted to leave out the zone's centre, so states at a band's very edge aren't sampled; a negative barrier means that the Fermi level lies in the band, and its size is rough", "VASP supplied the band edges' small steps from the k-mesh to the true extrema, and the spin–orbit shift", "in choosing the cells, any more or less N than a stoichiometric face has was priced at whichever end of the semiconductor's range of chemical potentials favours it least"], "caution": "Some of these results are doubtful; see the notes after them.", "electron_barrier_eV": 3.34, "hole_barrier_eV": 2.44, "hse06_band_gap_eV": 5.78, "interface_energy_J_per_m2": 2.37, "interface_energy_with_no_reservoir_J_per_m2": 2.95, "values_are": "means over the cells", "cells_without_a_result": 0, "barrier_standard_error_eV": 0.5, "barrier_standard_error_is": "from these cells' scatter", "chemical_potentials_against_the_elements_eV": {"B": -1.32, "N": -1.32, "Y": -0.39, "Ni": -0.39}, "cells": [{"contact_face": "(010)", "contact_strains_percent": [6.6, -6.9], "area_angstrom2": 39.2, "formula": "B54N55Ni14Y14", "electron_barrier_eV": 4.24, "hole_barrier_eV": 1.54, "interface_energy_J_per_m2": 2.46, "rough_electron_barriers_at_the_semiconductors_upper_and_lower_faces_from_the_field_in_its_middle_eV": [4.06, 4.41], "k_mesh": [6, 4, 1], "largest_force_eV_per_angstrom": 0.259, "relaxation_settled": true, "thickest_mixed_layer_angstrom": 0.9, "contact_atoms": 28, "contact_atoms_over_3.6_angstrom_from_the_semiconductors": 16, "structure_from_the_learned_potential": {"lattice_angstrom": [[5.11, 0.0, 0.0], [0.0, 7.665, 0.0], [2.132, -0.099, 31.071]], "species": ["Y", "Ni", "Ni", "Y", "Ni", "Ni", "Ni", "Y", "Y", "B", "B", "B", "N", "N", "N", "N", "N", "N", "B", "B", "B", "B", "B", "B", "N", "N", "N", "N", "N", "N", "B", "B", "B", "B", "B", "B", "N", "N", "N", "N", "N", "N", "B", "B", "B", "B", "B", "B", "N", "N", "N", "N", "N", "N", "B", "B", "B", "B", "B", "B", "N", "N", "N", "N", "N", "N", "B", "B", "B", "B", "B", "B", "N", "N", "N", "N", "N", "N", "B", "B", "B", "B", "B", "B", "N", "N", "N", "N", "N", "N", "B", "B", "B", "B", "B", "B", "N", "N", "N", "N", "N", "N", "B", "B", "B", "B", "B", "B", "N", "N", "N", "N", "N", "N", "B", "B", "B", "Y", "Y", "N", "Ni", "Ni", "Y", "Ni", "Y", "Ni", "Ni", "Y", "Y", "Ni", "Y", "Ni", "Y", "Ni", "Ni", "Y", "Y"], "cartesian_positions_angstrom": [[0.061, 3.782, -10.891], [2.634, 2.704, -10.867], [1.317, 6.548, -10.781], [3.87, 0.142, -10.542], [0.133, 5.586, -9.051], [1.314, 2.474, -8.848], [3.842, 2.378, -8.78], [2.687, 4.905, -8.278], [1.228, 0.099, -7.722], [0.016, 2.535, -7.184], [2.549, 2.509, -7.122], [0.041, 5.142, -7.122], [2.527, 6.359, -6.377], [0.011, 3.842, -6.369], [0.007, 6.319, -6.298], [2.569, 3.748, -6.292], [0.006, 1.376, -6.268], [2.538, 1.327, -6.265], [3.782, 6.396, -5.524], [1.321, 6.363, -5.458], [3.832, 1.261, -5.438], [1.316, 3.827, -5.409], [3.815, 3.822, -5.404], [1.273, 1.306, -5.378], [3.828, 7.656, -4.534], [3.822, 5.102, -4.523], [1.29, 5.098, -4.509], [1.274, 7.663, -4.511], [3.838, 2.556, -4.492], [1.272, 2.571, -4.479], [2.556, -0.001, -3.621], [2.56, 2.559, -3.602], [2.564, 5.108, -3.613], [5.106, -0.007, -3.624], [5.105, 2.556, -3.601], [5.104, 5.112, -3.624], [2.555, 1.278, -2.71], [2.555, 3.832, -2.71], [2.555, 6.387, -2.71], [5.11, 1.278, -2.71], [5.11, 3.832, -2.71], [5.11, 6.387, -2.71], [3.832, 6.387, -1.807], [3.832, 1.278, -1.807], [3.832, 3.832, -1.807], [1.278, 6.387, -1.807], [1.278, 1.278, -1.807], [1.278, 3.832, -1.807], [3.832, 7.665, -0.903], [3.832, 2.555, -0.903], [3.832, 5.11, -0.903], [1.278, 7.665, -0.903], [1.278, 2.555, -0.903], [1.278, 5.11, -0.903], [0.0, 5.11, 0.0], [0.0, 0.0, 0.0], [0.0, 2.555, 0.0], [2.555, 5.11, 0.0], [2.555, 0.0, 0.0], [2.555, 2.555, 0.0], [0.0, 6.387, 0.903], [0.0, 1.278, 0.903], [0.0, 3.832, 0.903], [2.555, 6.387, 0.903], [2.555, 1.278, 0.903], [2.555, 3.832, 0.903], [1.278, 3.832, 1.807], [1.278, 6.387, 1.807], [1.278, 1.278, 1.807], [3.832, 3.832, 1.807], [3.832, 6.387, 1.807], [3.832, 1.278, 1.807], [1.278, 5.11, 2.71], [1.278, 7.665, 2.71], [1.278, 2.555, 2.71], [3.832, 5.11, 2.71], [3.832, 7.665, 2.71], [3.832, 2.555, 2.71], [2.554, 2.553, 3.611], [2.557, 5.114, 3.614], [2.555, 0.004, 3.613], [0.002, 2.555, 3.612], [-0.001, 5.114, 3.614], [0.002, 0.006, 3.614], [2.557, 3.83, 4.507], [5.111, 3.831, 4.509], [2.556, 6.396, 4.51], [0.003, 6.396, 4.513], [2.554, 1.277, 4.514], [0.003, 1.279, 4.516], [1.281, 3.832, 5.408], [3.834, 3.822, 5.404], [3.834, 6.413, 5.407], [1.282, 6.404, 5.412], [3.834, 1.282, 5.421], [1.28, 1.277, 5.427], [3.833, 5.122, 6.274], [1.283, 5.123, 6.304], [3.832, 2.544, 6.315], [1.276, 2.567, 6.311], [3.829, 0.021, 6.332], [1.278, 7.654, 6.331], [5.102, 5.109, 7.177], [2.574, 5.12, 7.183], [2.549, 2.562, 7.24], [5.113, 2.554, 7.24], [2.548, 0.014, 7.267], [0.004, 0.007, 7.268], [5.07, 3.843, 8.079], [2.613, 3.851, 8.084], [5.061, 6.373, 8.131], [2.62, 6.386, 8.139], [2.495, 1.296, 8.137], [0.045, 1.287, 8.151], [3.843, 4.035, 8.855], [3.841, 6.121, 8.909], [1.271, 1.366, 8.956], [1.281, 5.106, 9.497], [3.776, 1.361, 10.036], [1.307, 1.528, 10.388], [3.954, 4.859, 10.653], [4.634, 2.964, 12.188], [0.977, 0.095, 12.101], [3.431, 6.572, 12.087], [2.102, 3.513, 12.224], [0.841, 2.14, 14.199], [2.252, 6.004, 14.102], [3.492, 0.998, 14.219], [4.738, 4.937, 14.088], [3.429, 6.466, 16.235], [0.919, 7.58, 16.223], [4.805, 2.679, 16.244], [2.222, 3.802, 16.206], [0.863, 2.116, 18.212], [2.234, 6.027, 18.321], [3.454, 0.982, 18.289], [4.786, 4.916, 18.299]]}, "structure_relaxed_in_r2scan": {"lattice_angstrom": [[5.11, 0.0, 0.0], [0.0, 7.665, 0.0], [2.144, -0.126, 31.07]], "species": ["Y", "Ni", "Ni", "Y", "Ni", "Ni", "Ni", "Y", "Y", "B", "B", "B", "N", "N", "N", "N", "N", "N", "B", "B", "B", "B", "B", "B", "N", "N", "N", "N", "N", "N", "B", "B", "B", "B", "B", "B", "N", "N", "N", "N", "N", "N", "B", "B", "B", "B", "B", "B", "N", "N", "N", "N", "N", "N", "B", "B", "B", "B", "B", "B", "N", "N", "N", "N", "N", "N", "B", "B", "B", "B", "B", "B", "N", "N", "N", "N", "N", "N", "B", "B", "B", "B", "B", "B", "N", "N", "N", "N", "N", "N", "B", "B", "B", "B", "B", "B", "N", "N", "N", "N", "N", "N", "B", "B", "B", "B", "B", "B", "N", "N", "N", "N", "N", "N", "B", "B", "B", "Y", "Y", "N", "Ni", "Ni", "Y", "Ni", "Y", "Ni", "Ni", "Y", "Y", "Ni", "Y", "Ni", "Y", "Ni", "Ni", "Y", "Y"], "cartesian_positions_angstrom": [[0.058, 3.781, -10.822], [2.653, 2.684, -10.871], [1.308, 6.554, -10.798], [3.879, 0.101, -10.58], [0.178, 5.612, -9.013], [1.371, 2.457, -8.846], [3.868, 2.332, -8.793], [2.73, 4.896, -8.205], [1.227, 0.101, -7.685], [0.056, 2.541, -7.182], [2.497, 2.512, -7.094], [0.081, 5.147, -7.107], [2.521, 6.366, -6.384], [0.004, 3.85, -6.385], [-0.002, 6.319, -6.315], [2.564, 3.744, -6.287], [-0.004, 1.374, -6.291], [2.531, 1.318, -6.279], [3.78, 6.403, -5.506], [1.313, 6.362, -5.441], [3.824, 1.268, -5.44], [1.313, 3.829, -5.391], [3.808, 3.824, -5.395], [1.264, 1.308, -5.371], [3.827, 7.662, -4.541], [3.824, 5.109, -4.536], [1.288, 5.096, -4.517], [1.271, 7.663, -4.522], [3.843, 2.558, -4.499], [1.271, 2.572, -4.486], [2.552, -0.001, -3.627], [2.561, 2.561, -3.604], [2.562, 5.108, -3.616], [5.105, -0.006, -3.628], [5.107, 2.559, -3.599], [5.105, 5.109, -3.626], [2.555, 1.278, -2.71], [2.555, 3.832, -2.71], [2.555, 6.387, -2.71], [5.11, 1.278, -2.71], [5.11, 3.832, -2.71], [5.11, 6.387, -2.71], [3.832, 6.387, -1.807], [3.832, 1.278, -1.807], [3.832, 3.832, -1.807], [1.278, 6.387, -1.807], [1.278, 1.278, -1.807], [1.278, 3.832, -1.807], [3.832, 7.665, -0.903], [3.832, 2.555, -0.903], [3.832, 5.11, -0.903], [1.278, 7.665, -0.903], [1.278, 2.555, -0.903], [1.278, 5.11, -0.903], [0.0, 5.11, 0.0], [0.0, 0.0, 0.0], [0.0, 2.555, 0.0], [2.555, 5.11, 0.0], [2.555, 0.0, 0.0], [2.555, 2.555, 0.0], [0.0, 6.387, 0.903], [0.0, 1.278, 0.903], [0.0, 3.832, 0.903], [2.555, 6.387, 0.903], [2.555, 1.278, 0.903], [2.555, 3.832, 0.903], [1.278, 3.832, 1.807], [1.278, 6.387, 1.807], [1.278, 1.278, 1.807], [3.832, 3.832, 1.807], [3.832, 6.387, 1.807], [3.832, 1.278, 1.807], [1.278, 5.11, 2.71], [1.278, 7.665, 2.71], [1.278, 2.555, 2.71], [3.832, 5.11, 2.71], [3.832, 7.665, 2.71], [3.832, 2.555, 2.71], [2.554, 2.55, 3.61], [2.554, 5.108, 3.609], [2.555, 0.004, 3.611], [0.001, 2.551, 3.61], [0.0, 5.108, 3.61], [0.0, 0.001, 3.612], [2.55, 3.827, 4.514], [5.108, 3.828, 4.514], [2.554, 6.391, 4.511], [0.001, 6.389, 4.517], [2.553, 1.277, 4.521], [0.002, 1.276, 4.522], [1.274, 3.818, 5.409], [3.829, 3.817, 5.404], [3.83, 6.406, 5.406], [1.28, 6.399, 5.415], [3.831, 1.282, 5.426], [1.279, 1.276, 5.43], [3.832, 5.115, 6.284], [1.277, 5.11, 6.321], [3.832, 2.546, 6.326], [1.279, 2.564, 6.326], [3.834, 0.016, 6.332], [1.278, 7.653, 6.337], [5.096, 5.102, 7.178], [2.569, 5.099, 7.183], [2.557, 2.554, 7.238], [5.108, 2.556, 7.237], [2.556, 0.007, 7.248], [0.002, 0.013, 7.252], [5.065, 3.832, 8.104], [2.601, 3.828, 8.116], [5.06, 6.392, 8.132], [2.614, 6.395, 8.139], [2.511, 1.286, 8.136], [0.048, 1.289, 8.152], [3.835, 4.052, 8.85], [3.838, 6.105, 8.864], [1.284, 1.345, 8.94], [1.267, 5.118, 9.475], [3.799, 1.156, 9.979], [1.311, 1.42, 10.392], [3.948, 4.974, 10.62], [4.656, 2.945, 12.038], [0.96, 0.044, 12.147], [3.392, 6.514, 12.224], [2.131, 3.416, 12.128], [0.824, 2.133, 14.155], [2.268, 5.97, 14.196], [3.476, 1.004, 14.229], [4.758, 4.837, 14.058], [3.381, 6.453, 16.25], [0.876, 7.546, 16.233], [4.819, 2.651, 16.21], [2.212, 3.756, 16.226], [0.84, 2.095, 18.216], [2.236, 5.988, 18.318], [3.433, 0.968, 18.3], [4.78, 4.876, 18.295]]}}, {"contact_face": "(011)", "contact_strains_percent": [5.8, 0.5], "area_angstrom2": 52.2, "formula": "B73N75Ni13Y16", "electron_barrier_eV": 2.52, "hole_barrier_eV": 3.26, "interface_energy_J_per_m2": 2.45, "rough_electron_barriers_at_the_semiconductors_upper_and_lower_faces_from_the_field_in_its_middle_eV": [2.34, 2.69], "k_mesh": [4, 4, 1], "largest_force_eV_per_angstrom": 0.214, "relaxation_settled": true, "thickest_mixed_layer_angstrom": 0.3, "contact_atoms": 29, "contact_atoms_over_3.6_angstrom_from_the_semiconductors": 16, "structure_from_the_learned_potential": {"lattice_angstrom": [[5.11, 5.11, 0.0], [-5.11, 5.11, 0.0], [2.648, -1.49, 29.284]], "species": ["Ni", "Ni", "Ni", "Ni", "Y", "Y", "Y", "Y", "B", "Ni", "N", "N", "N", "N", "N", "B", "B", "B", "B", "B", "B", "B", "B", "N", "N", "N", "N", "N", "N", "N", "N", "B", "B", "B", "B", "B", "B", "B", "B", "N", "N", "N", "N", "N", "N", "N", "N", "B", "B", "B", "B", "B", "B", "B", "B", "N", "N", "N", "N", "N", "N", "N", "N", "B", "B", "B", "B", "B", "B", "B", "B", "N", "N", "N", "N", "N", "N", "N", "N", "B", "B", "B", "B", "B", "B", "B", "B", "N", "N", "N", "N", "N", "N", "N", "N", "B", "B", "B", "B", "B", "B", "B", "B", "N", "N", "N", "N", "N", "N", "N", "N", "B", "B", "B", "B", "B", "B", "B", "B", "N", "N", "N", "N", "N", "N", "N", "N", "B", "B", "B", "B", "B", "B", "B", "B", "N", "N", "N", "N", "N", "N", "N", "N", "B", "B", "B", "B", "B", "B", "B", "B", "N", "N", "N", "N", "N", "N", "Y", "Y", "Y", "Y", "Ni", "Ni", "Ni", "Ni", "Y", "Y", "Y", "Y", "Ni", "Ni", "Ni", "Ni", "Y", "Y", "Y", "Y"], "cartesian_positions_angstrom": [[1.868, 7.612, -11.904], [-2.89, 7.261, -11.942], [-1.333, 3.79, -11.089], [3.527, 4.027, -11.072], [-0.76, 6.539, -9.917], [-3.998, 4.475, -9.859], [2.782, 6.421, -9.548], [1.029, 3.107, -9.508], [3.696, 3.86, -9.079], [-1.475, 4.406, -8.694], [-1.992, 7.804, -8.469], [4.299, 5.004, -8.381], [1.302, 7.809, -8.189], [1.276, 5.034, -8.165], [-1.099, 2.623, -8.116], [-2.466, 2.624, -7.281], [0.022, 5.079, -7.265], [2.28, 2.577, -7.236], [-2.33, 5.142, -7.162], [0.316, 7.695, -7.145], [4.936, 5.082, -7.122], [0.11, 2.545, -7.162], [2.253, 5.09, -7.095], [-2.582, 6.392, -6.37], [-0.006, 6.412, -6.383], [2.564, 6.384, -6.35], [0.003, 8.927, -6.323], [0.014, 1.235, -6.314], [2.518, 3.846, -6.31], [-2.53, 3.86, -6.306], [0.013, 3.841, -6.269], [-1.278, 6.411, -5.438], [-3.829, 6.36, -5.41], [1.282, 6.399, -5.399], [3.83, 6.376, -5.403], [-3.8, 3.847, -5.389], [-1.31, 8.933, -5.401], [-1.254, 3.834, -5.379], [1.257, 3.842, -5.367], [1.28, 7.667, -4.52], [-1.29, 7.666, -4.522], [-1.267, 5.129, -4.52], [-1.279, 2.541, -4.511], [1.273, 5.124, -4.5], [1.278, 2.543, -4.512], [3.83, 5.105, -4.51], [-3.824, 5.11, -4.502], [5.111, 5.11, -3.595], [-0.002, 2.549, -3.605], [-2.549, 2.55, -3.603], [-2.541, 5.115, -3.596], [2.545, 2.548, -3.595], [2.556, 5.118, -3.593], [-0.003, 5.122, -3.595], [-0.002, 7.66, -3.605], [0.0, 1.278, -2.71], [0.0, 3.832, -2.71], [-2.555, 3.832, -2.71], [-2.555, 6.387, -2.71], [2.555, 3.832, -2.71], [2.555, 6.387, -2.71], [0.0, 6.387, -2.71], [0.0, 8.942, -2.71], [-3.832, 3.832, -1.807], [1.278, 1.278, -1.807], [3.832, 6.387, -1.807], [-1.278, 3.832, -1.807], [-1.278, 6.387, -1.807], [3.832, 3.832, -1.807], [1.278, 3.832, -1.807], [1.278, 6.387, -1.807], [-3.832, 5.11, -0.903], [1.278, 2.555, -0.903], [-1.278, 2.555, -0.903], [-1.278, 5.11, -0.903], [-1.278, 7.665, -0.903], [3.832, 5.11, -0.903], [1.278, 5.11, -0.903], [1.278, 7.665, -0.903], [-2.555, 2.555, 0.0], [-2.555, 5.11, 0.0], [5.11, 5.11, 0.0], [0.0, 2.555, 0.0], [0.0, 5.11, 0.0], [0.0, 7.665, 0.0], [2.555, 2.555, 0.0], [2.555, 5.11, 0.0], [-2.555, 3.832, 0.903], [-2.555, 6.387, 0.903], [0.0, 1.278, 0.903], [0.0, 3.832, 0.903], [0.0, 6.387, 0.903], [0.0, 8.942, 0.903], [2.555, 3.832, 0.903], [2.555, 6.387, 0.903], [3.832, 6.387, 1.807], [-1.278, 3.832, 1.807], [-3.832, 3.832, 1.807], [1.278, 1.278, 1.807], [1.278, 3.832, 1.807], [1.278, 6.387, 1.807], [-1.278, 6.387, 1.807], [3.832, 3.832, 1.807], [-1.278, 2.555, 2.71], [-1.278, 5.11, 2.71], [-3.832, 5.11, 2.71], [1.278, 2.555, 2.71], [1.278, 5.11, 2.71], [1.278, 7.665, 2.71], [-1.278, 7.665, 2.71], [3.832, 5.11, 2.71], [5.11, 5.098, 3.599], [0.003, 2.568, 3.596], [2.554, 7.677, 3.603], [-2.555, 5.104, 3.607], [2.554, 2.546, 3.599], [2.556, 5.124, 3.6], [0.001, 5.12, 3.603], [0.002, 7.66, 3.608], [0.001, 1.279, 4.49], [2.554, 3.831, 4.495], [0.01, 3.853, 4.511], [-2.567, 6.371, 4.518], [2.562, 6.411, 4.514], [-0.003, 6.386, 4.523], [-0.007, 8.926, 4.52], [-2.557, 3.834, 4.521], [-1.247, 1.317, 5.38], [-1.305, 8.898, 5.386], [1.307, 3.875, 5.384], [-3.864, 6.352, 5.391], [1.274, 6.421, 5.412], [-1.28, 3.867, 5.406], [-1.281, 6.362, 5.42], [1.278, 8.917, 5.42], [3.839, 5.101, 6.283], [1.283, 2.555, 6.292], [1.32, 5.127, 6.334], [-1.238, 2.576, 6.325], [-1.288, 5.111, 6.35], [-1.32, 7.65, 6.352], [1.268, 7.667, 6.359], [-3.881, 5.099, 6.349], [2.62, 5.426, 7.056], [0.053, 2.872, 7.068], [-2.608, 7.35, 7.109], [-0.062, 9.902, 7.106], [-2.56, 2.601, 7.306], [-0.011, 5.146, 7.31], [-2.568, 5.076, 7.331], [-0.012, 7.616, 7.34], [2.773, 6.355, 8.129], [0.173, 3.803, 8.134], [-2.579, 3.838, 8.166], [0.004, 6.364, 8.171], [-2.727, 6.417, 8.182], [-0.209, 8.971, 8.188], [1.41, 5.187, 9.563], [-1.275, 2.732, 9.602], [-3.863, 4.998, 9.71], [-1.205, 7.466, 9.746], [1.072, 2.647, 11.266], [1.409, 7.342, 11.351], [2.887, 4.058, 11.889], [-2.303, 4.099, 11.916], [-1.335, 1.562, 12.77], [0.364, 4.947, 12.782], [0.299, 8.615, 13.336], [-2.82, 6.648, 13.312], [2.78, 4.336, 14.265], [-1.987, 3.992, 14.275], [-0.26, 0.561, 15.073], [-0.685, 6.057, 15.056], [2.137, 6.575, 15.875], [0.261, 3.36, 15.938], [-3.024, 5.112, 16.605], [-1.22, 8.425, 16.605]]}, "structure_relaxed_in_r2scan": {"lattice_angstrom": [[5.11, 5.11, 0.0], [-5.11, 5.11, 0.0], [2.61, -1.519, 29.254]], "species": ["Ni", "Ni", "Ni", "Ni", "Y", "Y", "Y", "Y", "B", "Ni", "N", "N", "N", "N", "N", "B", "B", "B", "B", "B", "B", "B", "B", "N", "N", "N", "N", "N", "N", "N", "N", "B", "B", "B", "B", "B", "B", "B", "B", "N", "N", "N", "N", "N", "N", "N", "N", "B", "B", "B", "B", "B", "B", "B", "B", "N", "N", "N", "N", "N", "N", "N", "N", "B", "B", "B", "B", "B", "B", "B", "B", "N", "N", "N", "N", "N", "N", "N", "N", "B", "B", "B", "B", "B", "B", "B", "B", "N", "N", "N", "N", "N", "N", "N", "N", "B", "B", "B", "B", "B", "B", "B", "B", "N", "N", "N", "N", "N", "N", "N", "N", "B", "B", "B", "B", "B", "B", "B", "B", "N", "N", "N", "N", "N", "N", "N", "N", "B", "B", "B", "B", "B", "B", "B", "B", "N", "N", "N", "N", "N", "N", "N", "N", "B", "B", "B", "B", "B", "B", "B", "B", "N", "N", "N", "N", "N", "N", "Y", "Y", "Y", "Y", "Ni", "Ni", "Ni", "Ni", "Y", "Y", "Y", "Y", "Ni", "Ni", "Ni", "Ni", "Y", "Y", "Y", "Y"], "cartesian_positions_angstrom": [[1.886, 7.538, -11.939], [-2.9, 7.206, -11.928], [-1.373, 3.749, -11.108], [3.524, 3.926, -11.066], [-0.705, 6.515, -9.87], [-3.987, 4.418, -9.877], [2.797, 6.402, -9.519], [1.044, 3.104, -9.464], [3.77, 3.842, -9.078], [-1.5, 4.434, -8.76], [-1.903, 7.789, -8.428], [4.291, 5.008, -8.37], [1.269, 7.781, -8.19], [1.297, 5.027, -8.161], [-1.144, 2.619, -8.104], [-2.506, 2.637, -7.296], [0.024, 5.07, -7.281], [2.377, 2.574, -7.221], [-2.431, 5.123, -7.226], [0.266, 7.682, -7.167], [5.001, 5.09, -7.159], [0.044, 2.547, -7.163], [2.293, 5.087, -7.111], [-2.568, 6.391, -6.361], [-0.011, 6.406, -6.372], [2.562, 6.382, -6.344], [0.007, 8.933, -6.329], [0.009, 1.243, -6.318], [2.534, 3.841, -6.3], [-2.543, 3.857, -6.312], [0.003, 3.837, -6.273], [-1.282, 6.405, -5.448], [-3.828, 6.364, -5.426], [1.278, 6.397, -5.422], [3.825, 6.375, -5.422], [-3.804, 3.842, -5.408], [-1.291, 8.93, -5.414], [-1.269, 3.843, -5.41], [1.253, 3.839, -5.39], [1.28, 7.664, -4.518], [-1.286, 7.664, -4.519], [-1.274, 5.126, -4.513], [-1.278, 2.549, -4.517], [1.279, 5.124, -4.509], [1.274, 2.548, -4.515], [3.83, 5.103, -4.514], [-3.832, 5.106, -4.511], [5.11, 5.108, -3.612], [-0.001, 2.549, -3.614], [-2.55, 2.553, -3.614], [-2.553, 5.114, -3.615], [2.545, 2.55, -3.613], [2.555, 5.112, -3.608], [0.002, 5.119, -3.613], [-0.003, 7.665, -3.616], [0.0, 1.278, -2.71], [0.0, 3.832, -2.71], [-2.555, 3.832, -2.71], [-2.555, 6.387, -2.71], [2.555, 3.832, -2.71], [2.555, 6.387, -2.71], [0.0, 6.387, -2.71], [0.0, 8.942, -2.71], [-3.832, 3.832, -1.807], [1.278, 1.278, -1.807], [3.832, 6.387, -1.807], [-1.278, 3.832, -1.807], [-1.278, 6.387, -1.807], [3.832, 3.832, -1.807], [1.278, 3.832, -1.807], [1.278, 6.387, -1.807], [-3.832, 5.11, -0.903], [1.278, 2.555, -0.903], [-1.278, 2.555, -0.903], [-1.278, 5.11, -0.903], [-1.278, 7.665, -0.903], [3.832, 5.11, -0.903], [1.278, 5.11, -0.903], [1.278, 7.665, -0.903], [-2.555, 2.555, 0.0], [-2.555, 5.11, 0.0], [5.11, 5.11, 0.0], [0.0, 2.555, 0.0], [0.0, 5.11, 0.0], [0.0, 7.665, 0.0], [2.555, 2.555, 0.0], [2.555, 5.11, 0.0], [-2.555, 3.832, 0.903], [-2.555, 6.387, 0.903], [0.0, 1.278, 0.903], [0.0, 3.832, 0.903], [0.0, 6.387, 0.903], [0.0, 8.942, 0.903], [2.555, 3.832, 0.903], [2.555, 6.387, 0.903], [3.832, 6.387, 1.807], [-1.278, 3.832, 1.807], [-3.832, 3.832, 1.807], [1.278, 1.278, 1.807], [1.278, 3.832, 1.807], [1.278, 6.387, 1.807], [-1.278, 6.387, 1.807], [3.832, 3.832, 1.807], [-1.278, 2.555, 2.71], [-1.278, 5.11, 2.71], [-3.832, 5.11, 2.71], [1.278, 2.555, 2.71], [1.278, 5.11, 2.71], [1.278, 7.665, 2.71], [-1.278, 7.665, 2.71], [3.832, 5.11, 2.71], [5.106, 5.098, 3.609], [0.004, 2.566, 3.607], [2.556, 7.674, 3.613], [-2.558, 5.106, 3.613], [2.551, 2.542, 3.608], [2.559, 5.12, 3.608], [0.002, 5.12, 3.613], [-0.002, 7.66, 3.614], [0.004, 1.278, 4.498], [2.555, 3.829, 4.498], [0.009, 3.852, 4.513], [-2.569, 6.368, 4.519], [2.562, 6.407, 4.514], [-0.002, 6.39, 4.526], [-0.013, 8.922, 4.521], [-2.555, 3.837, 4.524], [-1.248, 1.32, 5.389], [-1.309, 8.903, 5.404], [1.308, 3.873, 5.397], [-3.863, 6.349, 5.407], [1.277, 6.424, 5.43], [-1.276, 3.863, 5.429], [-1.284, 6.358, 5.435], [1.273, 8.916, 5.433], [3.839, 5.109, 6.284], [1.28, 2.553, 6.292], [1.326, 5.136, 6.327], [-1.235, 2.579, 6.326], [-1.283, 5.11, 6.341], [-1.323, 7.638, 6.342], [1.272, 7.669, 6.35], [-3.882, 5.087, 6.343], [2.624, 5.432, 7.07], [0.056, 2.865, 7.085], [-2.613, 7.354, 7.121], [-0.065, 9.903, 7.117], [-2.568, 2.614, 7.314], [-0.014, 5.153, 7.319], [-2.563, 5.083, 7.333], [-0.008, 7.618, 7.344], [2.787, 6.366, 8.125], [0.192, 3.805, 8.129], [-2.578, 3.852, 8.161], [0.01, 6.372, 8.172], [-2.754, 6.425, 8.178], [-0.225, 8.971, 8.179], [1.433, 5.207, 9.58], [-1.282, 2.788, 9.626], [-3.884, 4.959, 9.736], [-1.203, 7.405, 9.783], [1.029, 2.522, 11.245], [1.32, 7.286, 11.338], [2.786, 3.941, 11.898], [-2.393, 3.998, 11.945], [-1.398, 1.489, 12.742], [0.292, 4.867, 12.752], [0.272, 8.538, 13.371], [-2.883, 6.597, 13.354], [2.774, 4.277, 14.228], [-2.04, 3.954, 14.264], [-0.382, 0.459, 15.064], [-0.736, 5.944, 15.056], [2.064, 6.457, 15.85], [0.168, 3.26, 15.93], [-3.122, 5.006, 16.59], [-1.308, 8.283, 16.596]]}}, {"contact_face": "(100)", "contact_strains_percent": [-5.9, -6.9], "area_angstrom2": 39.2, "formula": "B54N56Ni12Y16", "electron_barrier_eV": 3.28, "hole_barrier_eV": 2.51, "interface_energy_J_per_m2": 2.21, "k_mesh": [6, 4, 1], "largest_force_eV_per_angstrom": 0.36, "relaxation_settled": false, "thickest_mixed_layer_angstrom": 0.0, "contact_atoms": 28, "contact_atoms_over_3.6_angstrom_from_the_semiconductors": 17, "structure_from_the_learned_potential": {"lattice_angstrom": [[5.11, 0.0, 0.0], [0.0, 7.665, 0.0], [0.538, -1.113, 31.091]], "species": ["Ni", "Ni", "Ni", "Ni", "Y", "Y", "Y", "Y", "N", "N", "N", "N", "B", "B", "B", "B", "B", "B", "N", "N", "N", "N", "N", "N", "B", "B", "B", "B", "B", "B", "N", "N", "N", "N", "N", "N", "B", "B", "B", "B", "B", "B", "N", "N", "N", "N", "N", "N", "B", "B", "B", "B", "B", "B", "N", "N", "N", "N", "N", "N", "B", "B", "B", "B", "B", "B", "N", "N", "N", "N", "N", "N", "B", "B", "B", "B", "B", "B", "N", "N", "N", "N", "N", "N", "B", "B", "B", "B", "B", "B", "N", "N", "N", "N", "N", "N", "B", "B", "B", "B", "B", "B", "N", "N", "N", "N", "N", "N", "B", "B", "B", "B", "B", "B", "N", "N", "N", "N", "Y", "Y", "Y", "Y", "Ni", "Ni", "Ni", "Ni", "Y", "Y", "Y", "Y", "Ni", "Ni", "Ni", "Ni", "Y", "Y", "Y", "Y"], "cartesian_positions_angstrom": [[1.232, 3.665, -11.981], [1.244, 7.516, -11.834], [2.477, 5.613, -11.566], [2.458, 1.744, -11.534], [5.085, 5.608, -10.161], [5.091, 1.732, -10.022], [2.551, 3.72, -9.464], [2.533, 7.348, -9.145], [1.296, 5.325, -8.238], [3.81, 5.311, -8.227], [1.292, 2.28, -8.193], [3.826, 2.312, -8.189], [5.11, 5.173, -7.39], [5.113, 2.467, -7.366], [2.56, 5.194, -7.341], [2.563, 2.416, -7.323], [4.703, 7.665, -6.963], [3.013, 0.01, -6.777], [5.116, 3.826, -6.444], [2.552, 3.827, -6.428], [5.116, 6.396, -6.314], [0.016, 1.257, -6.294], [2.534, 6.394, -6.271], [2.545, 1.273, -6.241], [3.84, 3.83, -5.516], [1.277, 3.827, -5.506], [1.264, 6.393, -5.397], [1.273, 1.269, -5.382], [3.856, 6.366, -5.351], [3.856, 1.31, -5.344], [1.272, 5.092, -4.54], [1.27, 2.569, -4.531], [3.835, 5.084, -4.53], [3.841, 2.585, -4.521], [1.275, 7.661, -4.49], [3.841, 0.003, -4.473], [2.55, -0.002, -3.59], [2.552, 2.573, -3.62], [2.549, 5.095, -3.616], [5.12, -0.003, -3.585], [5.118, 2.577, -3.61], [5.118, 5.092, -3.61], [2.555, 1.278, -2.71], [2.555, 3.832, -2.71], [2.555, 6.387, -2.71], [5.11, 1.278, -2.71], [5.11, 3.832, -2.71], [5.11, 6.387, -2.71], [3.832, 6.387, -1.807], [3.832, 1.278, -1.807], [3.832, 3.832, -1.807], [1.278, 6.387, -1.807], [1.278, 1.278, -1.807], [1.278, 3.832, -1.807], [3.832, 7.665, -0.903], [3.832, 2.555, -0.903], [3.832, 5.11, -0.903], [1.278, 7.665, -0.903], [1.278, 2.555, -0.903], [1.278, 5.11, -0.903], [0.0, 5.11, 0.0], [0.0, 0.0, 0.0], [0.0, 2.555, 0.0], [2.555, 5.11, 0.0], [2.555, 0.0, 0.0], [2.555, 2.555, 0.0], [0.0, 6.387, 0.903], [0.0, 1.278, 0.903], [0.0, 3.832, 0.903], [2.555, 6.387, 0.903], [2.555, 1.278, 0.903], [2.555, 3.832, 0.903], [1.278, 3.832, 1.807], [1.278, 6.387, 1.807], [1.278, 1.278, 1.807], [3.832, 3.832, 1.807], [3.832, 6.387, 1.807], [3.832, 1.278, 1.807], [1.278, 5.11, 2.71], [1.278, 7.665, 2.71], [1.278, 2.555, 2.71], [3.832, 5.11, 2.71], [3.832, 7.665, 2.71], [3.832, 2.555, 2.71], [2.555, 2.554, 3.607], [2.555, 5.102, 3.597], [2.555, 0.01, 3.598], [0.0, 2.554, 3.616], [0.002, 5.099, 3.594], [0.002, 0.013, 3.6], [0.016, 6.385, 4.488], [2.563, 6.388, 4.494], [2.56, 3.83, 4.516], [2.558, 1.281, 4.518], [0.0, 1.282, 4.529], [5.113, 3.831, 4.524], [3.872, 6.387, 5.357], [1.267, 6.387, 5.378], [3.829, 1.282, 5.416], [3.833, 3.824, 5.416], [1.281, 1.284, 5.42], [1.282, 3.827, 5.419], [3.848, -0.002, 6.3], [3.852, 5.109, 6.296], [1.284, 0.016, 6.319], [1.289, 5.094, 6.316], [3.813, 2.553, 6.346], [1.269, 2.556, 6.343], [2.574, 7.23, 6.905], [2.578, 5.537, 6.902], [2.538, 2.559, 7.18], [5.065, 2.554, 7.339], [5.062, 7.645, 7.367], [5.061, 5.129, 7.368], [5.053, 1.261, 8.166], [5.059, 3.848, 8.162], [0.051, 6.387, 8.206], [2.548, 2.57, 8.575], [1.757, 0.572, 9.223], [1.755, 4.568, 9.221], [4.343, 2.565, 9.999], [4.385, 6.401, 10.408], [1.809, 2.57, 11.456], [1.82, 6.402, 11.514], [3.075, 0.693, 11.91], [3.074, 4.445, 11.907], [0.48, 0.708, 12.998], [0.479, 4.428, 12.996], [3.051, 6.399, 14.144], [3.036, 2.571, 14.199], [0.5, 6.399, 15.24], [0.484, 2.572, 15.29], [4.381, 0.63, 15.817], [4.377, 4.51, 15.826], [1.843, 0.628, 16.879], [1.836, 4.51, 16.887], [4.417, 6.418, 18.157], [4.402, 2.55, 18.077]]}, "structure_relaxed_in_r2scan": {"lattice_angstrom": [[5.11, 0.0, 0.0], [0.0, 7.665, 0.0], [0.42, -0.997, 31.121]], "species": ["Ni", "Ni", "Ni", "Ni", "Y", "Y", "Y", "Y", "N", "N", "N", "N", "B", "B", "B", "B", "B", "B", "N", "N", "N", "N", "N", "N", "B", "B", "B", "B", "B", "B", "N", "N", "N", "N", "N", "N", "B", "B", "B", "B", "B", "B", "N", "N", "N", "N", "N", "N", "B", "B", "B", "B", "B", "B", "N", "N", "N", "N", "N", "N", "B", "B", "B", "B", "B", "B", "N", "N", "N", "N", "N", "N", "B", "B", "B", "B", "B", "B", "N", "N", "N", "N", "N", "N", "B", "B", "B", "B", "B", "B", "N", "N", "N", "N", "N", "N", "B", "B", "B", "B", "B", "B", "N", "N", "N", "N", "N", "N", "B", "B", "B", "B", "B", "B", "N", "N", "N", "N", "Y", "Y", "Y", "Y", "Ni", "Ni", "Ni", "Ni", "Y", "Y", "Y", "Y", "Ni", "Ni", "Ni", "Ni", "Y", "Y", "Y", "Y"], "cartesian_positions_angstrom": [[1.286, 3.765, -12.048], [1.267, 7.598, -11.902], [2.474, 5.731, -11.486], [2.457, 1.804, -11.496], [5.105, 5.724, -10.059], [5.105, 1.763, -9.966], [2.565, 3.773, -9.439], [2.548, 7.458, -8.986], [1.306, 5.316, -8.2], [3.812, 5.3, -8.202], [1.302, 2.322, -8.182], [3.83, 2.356, -8.18], [5.114, 5.175, -7.352], [5.122, 2.49, -7.336], [2.566, 5.18, -7.31], [2.567, 2.441, -7.308], [4.744, 7.665, -7.114], [3.056, 0.003, -6.696], [5.117, 3.839, -6.418], [2.555, 3.826, -6.394], [5.111, 6.387, -6.31], [-0.003, 1.276, -6.302], [2.542, 6.396, -6.266], [2.547, 1.265, -6.251], [3.841, 3.832, -5.505], [1.275, 3.832, -5.492], [1.26, 6.399, -5.412], [1.258, 1.261, -5.409], [3.885, 6.352, -5.36], [3.883, 1.318, -5.355], [1.275, 5.11, -4.53], [1.275, 2.553, -4.532], [3.833, 5.089, -4.522], [3.832, 2.578, -4.515], [1.273, 7.662, -4.492], [3.851, 0.003, -4.482], [2.56, -0.002, -3.602], [2.548, 2.568, -3.621], [2.551, 5.098, -3.622], [5.117, -0.001, -3.592], [5.118, 2.571, -3.621], [5.116, 5.096, -3.621], [2.555, 1.278, -2.71], [2.555, 3.832, -2.71], [2.555, 6.387, -2.71], [5.11, 1.278, -2.71], [5.11, 3.832, -2.71], [5.11, 6.387, -2.71], [3.832, 6.387, -1.807], [3.832, 1.278, -1.807], [3.832, 3.832, -1.807], [1.278, 6.387, -1.807], [1.278, 1.278, -1.807], [1.278, 3.832, -1.807], [3.832, 7.665, -0.903], [3.832, 2.555, -0.903], [3.832, 5.11, -0.903], [1.278, 7.665, -0.903], [1.278, 2.555, -0.903], [1.278, 5.11, -0.903], [0.0, 5.11, 0.0], [0.0, 0.0, 0.0], [0.0, 2.555, 0.0], [2.555, 5.11, 0.0], [2.555, 0.0, 0.0], [2.555, 2.555, 0.0], [0.0, 6.387, 0.903], [0.0, 1.278, 0.903], [0.0, 3.832, 0.903], [2.555, 6.387, 0.903], [2.555, 1.278, 0.903], [2.555, 3.832, 0.903], [1.278, 3.832, 1.807], [1.278, 6.387, 1.807], [1.278, 1.278, 1.807], [3.832, 3.832, 1.807], [3.832, 6.387, 1.807], [3.832, 1.278, 1.807], [1.278, 5.11, 2.71], [1.278, 7.665, 2.71], [1.278, 2.555, 2.71], [3.832, 5.11, 2.71], [3.832, 7.665, 2.71], [3.832, 2.555, 2.71], [2.554, 2.557, 3.616], [2.554, 5.114, 3.612], [2.555, 0.012, 3.61], [-0.0, 2.556, 3.619], [0.002, 5.1, 3.607], [0.0, 0.017, 3.606], [-0.001, 6.389, 4.483], [2.553, 6.404, 4.501], [2.559, 3.831, 4.516], [2.553, 1.281, 4.523], [-0.001, 1.282, 4.531], [5.113, 3.825, 4.521], [3.871, 6.432, 5.383], [1.239, 6.433, 5.402], [3.823, 1.28, 5.451], [3.837, 3.827, 5.42], [1.279, 1.281, 5.456], [1.278, 3.825, 5.427], [3.845, -0.006, 6.328], [3.843, 5.114, 6.287], [1.25, 0.009, 6.34], [1.279, 5.096, 6.31], [3.819, 2.566, 6.351], [1.281, 2.558, 6.368], [2.568, 7.229, 7.117], [2.566, 5.595, 6.796], [2.559, 2.619, 7.182], [5.077, 2.58, 7.35], [5.064, 7.665, 7.348], [5.029, 5.145, 7.346], [5.029, 1.283, 8.217], [5.078, 3.893, 8.159], [0.037, 6.387, 8.196], [2.554, 2.77, 8.568], [1.811, 0.806, 9.23], [1.775, 4.821, 9.098], [4.385, 2.75, 9.971], [4.378, 6.684, 10.3], [1.879, 2.78, 11.496], [1.817, 6.595, 11.458], [3.043, 0.858, 12.022], [3.058, 4.702, 11.895], [0.451, 0.901, 13.03], [0.44, 4.65, 12.964], [3.0, 6.593, 14.185], [2.983, 2.786, 14.212], [0.412, 6.59, 15.247], [0.396, 2.775, 15.268], [4.322, 0.834, 15.89], [4.314, 4.696, 15.898], [1.751, 0.836, 16.914], [1.742, 4.694, 16.933], [4.311, 6.61, 18.195], [4.308, 2.752, 18.147]]}}], "notes_on_the_results": {"notes": ["the relaxation of cell 3 stopped before it had settled, so those values aren't a fully relaxed interface's", "the search could add or remove atoms at the chemical potentials given, as if from a reservoir, and the interface energy includes what that gained; had the two crystals been their only source, with pure elements left over, the same cells would give 2.95 J/m², or less if those elements reacted in turn"]}, "run_times": ["structure search with the learned potential PET-MAD, 3 runs (137 to 177 atoms): 663 to 873 s each on 16 vCPUs (AMD EPYC, Intel Xeon).", "r²SCAN relaxation in our DFT code, 3 runs (137 to 177 atoms): 247 to 644 s each on 16 vCPUs (AMD EPYC, Intel Xeon).", "r²SCAN single point in our DFT code (137 atoms): 420 s on 16 vCPUs (AMD EPYC).", "r²SCAN single point in our DFT code, 2 runs (138 to 177 atoms): 83 to 95 s each on 16 vCPUs (AMD EPYC)."]}